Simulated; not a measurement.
{"formula": "Ag3ZnF7", "space_group": "Cm", "property": "surface energy and band edges", "of": {"face": "(1 0 0)", "terminations": ["F, with 2 F at 0.13 Å beneath it as cut", "F, with 2 F at 0.26 Å beneath it as cut"]}, "method": {"name": "r²SCAN on a slab", "program": "dft"}, "notes": ["The cut breaks 13.9 Ag–F (2.31 to 2.60 Å) bonds per nm², for the two new faces together.", "The slab's two sides differ, so its energy and stress are their means, and any pair of numbers is in the order of the terminations.", "The slab is bare and stoichiometric. A learned potential (PET-OMat) chose its cut and starting positions, from which r²SCAN relaxed it, with its middle held.", "The remaining notes are on the crystal's structure and ground state.", "r²SCAN can choose the wrong magnetic order, or give one to a crystal that really has none."], "caution": "Some of these results are doubtful; see the notes after them.", "values": {"mean_surface_energy_J_per_m2": null, "ionisation_energy_eV": null, "electron_affinity_eV": null}, "structure": {"cell": {"a": 7.563, "b": 7.767, "c": 5.572, "beta": 114.2}, "sites": [["Ag", "2a", 0, 0, 0], ["Ag", "4b", 0.0077, 0.2745, 0.5018], ["Zn", "2a", 0.5036, 0, 0.9999], ["F", "2a", 0.3341, 0, 0.1947], ["F", "2a", 0.6621, 0, 0.778], ["F", "2a", 0.9959, 0, 0.4585], ["F", "4b", 0.1429, 0.3019, 0.2446], ["F", "4b", 0.3713, 0.2045, 0.7591]], "relaxed_in": "r²SCAN", "starting_structure": "a calculated one from the Alexandria database", "slab": {"atoms": 66, "thickness_A": 20.7, "surface_cell": {"a": 5.57, "b": 7.77, "gamma": 90.0}}}, "ground_state": {"method": "r²SCAN", "program": "dft", "energy_above_hull_meV_per_atom": 63, "magnetic_order": "antiferromagnetic"}, "notes_on_the_results": {"notes": ["Those differ slightly, which adds to the error of any difference between the runs, and can by itself fail a check.", "More than 3.5 Å below the face, neighbouring atoms move 0.5 Å against each other as the slab relaxes, so it may no longer be a piece of this crystal. So its figures are unreliable, and none is given as a value.", "The remaining notes are on the crystal's structure and ground state.", "Started from a learned potential's guess instead, DFT relaxes the crystal into another form, with space group P-1 and 13.65 Å³ per atom, which is 5 meV per atom lower.", "Without a U, the gap in r²SCAN of a compound with moments on an open d shell can be several times too narrow."], "on_the_method": {"known_error": "None applies, since it gives no value."}}, "run_times": {"this_property": ["The learned potential PET-OMat, first guess at the structure, which DFT may not use (11 atoms): 13 s on 4 vCPUs (AMD EPYC).", "The learned potential PET-OMat, screening and relaxations of candidate slabs, 3 runs (at most 96 atoms): from 1.7 min (1 face) to 6.3 min (13 faces) on 16 vCPUs (Intel Xeon), summing to 10 min.", "r²SCAN single point, 31 runs (spin-polarised): from 17 s (11 atoms, 240 k-points) to 28 min (132 atoms, 12 k-points, cell with vacuum) on 16 vCPUs, summing to 4.6 h.", "r²SCAN single point (132 atoms, 35 k-points, spin-polarised, cell with vacuum): 19 min on 32 vCPUs (Intel Xeon).", "r²SCAN relaxation in a fixed cell, 13 runs (spin-polarised, cell with vacuum): from 3.0 min (33 atoms, 49 k-points, 3 steps) to 20 min (66 atoms, 35 k-points, 6 steps) on 16 vCPUs (Intel Xeon), summing to 2.4 h.", "r²SCAN relaxation in a fixed cell (132 atoms, 20 k-points, spin-polarised, cell with vacuum, 9 steps): 36 min on 32 vCPUs (Intel Xeon).", "r²SCAN single point with band energies, 3 runs (spin-polarised): from 15 s (11 atoms, 147 k-points, bands at 1 k-point) to 26 min (66 atoms, 70 k-points, bands at 29 k-points, cell with vacuum) on 16 vCPUs (Intel Xeon), summing to 39 min.", "r²SCAN single point with band energies (132 atoms, 35 k-points, bands at 17 k-points, spin-polarised, cell with vacuum): 32 min on 32 vCPUs (Intel Xeon).", "r²SCAN single point with band energies (11 atoms, 48 k-points, bands at 1 k-point, spin-polarised): 26 s on 4 vCPUs (Intel Xeon).", "r²SCAN single point (132 atoms, 35 k-points, spin-polarised, cell with vacuum): 76 min on 32 vCPUs (Intel Xeon).", "r²SCAN relaxation in a fixed cell, with its SCF unconverged (33 atoms, 25 k-points, spin-polarised, cell with vacuum): 13 min on 16 vCPUs (Intel Xeon).", "r²SCAN relaxation in a fixed cell (33 atoms, 25 k-points, spin-polarised, cell with vacuum, 17 steps): 96 min on 32 vCPUs (Intel Xeon).", "HSE06 single point with band energies (11 atoms, 48 k-points, bands at 4 k-points, spin-polarised): 42 s on 16 vCPUs (Intel Xeon).", "Together these used 269 vCPU-hours.", "These runs were for 6 cuts of its faces together."]}}